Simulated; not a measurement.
{"formula": "Ca5SeS4", "space_group": "C2/m", "property": "point defect", "of": {"defect": "Se vacancy"}, "method": {"name": "HSE06 supercell at one k-point, with the atoms held where r²SCAN left them after a search in PBEsol, and corrected for its size", "program": "VASP 6.6.1, with our DFT code for the band gap and the permittivities, and pydefect 0.10.1 for the correction", "known_error": "Seven anion vacancies' levels were 0.5 eV from measured ones on average."}, "notes": ["Charges from +2 to 0 were calculated, in a supercell of 50 atoms whose images lie 10.0 Å apart. There, at one mean-value k-point, away from Γ, VASP relaxed seven defect structures with PBEsol, and then, with r²SCAN, the best at each charge that the defect held. A relaxation stops, often at its first step in the second functional, once it is predicted to gain under 4 meV more in the first or 8 meV in the second, and that gain is counted. One that runs out of steps may have up to 50 meV left. The size correction (after Kumagai and Oba) uses a static permittivity of 10.9 to 11.0 by axis.", "The remaining notes are on the crystal's structure and ground state.", "The gap in r²SCAN is typically 20 to 30% too narrow, by our tests."], "caution": "Some of these results are doubtful; see the notes after them.", "values": {"host_band_gap_eV": 3.23, "stable_charges": [2, 1, 0], "further_charges_may_be_stable": true, "transition_levels": [{"charges": "+2/+1", "above_valence_band_eV": 1.62, "below_conduction_band_eV": 1.61}, {"charges": "+1/0", "above_valence_band_eV": 2.64, "below_conduction_band_eV": 0.6}]}, "structure": {"cell": {"a": 13.471, "b": 4.06, "c": 9.952, "beta": 119.5}, "sites": [["Ca", "2a", 0, 0, 0], ["Ca", "4i", 0.2022, 0, 0.805], ["Ca", "4i", 0.3968, 0, 0.6038], ["Se", "2c", 0, 0, 0.5], ["S", "4i", 0.2004, 0, 0.298], ["S", "4i", 0.4006, 0, 0.0993]], "relaxed_in": "r²SCAN", "starting_structure": "a calculated one from the Alexandria database"}, "ground_state": {"method": "r²SCAN", "program": "our DFT code", "energy_above_hull_meV_per_atom": 6, "magnetic_order": "none"}, "notes_on_the_results": {"notes": ["VASP then ran HSE06 on three of the defect's structures and on the perfect cell, with the atoms held. Those are the states that were stable in r²SCAN or might become so, and the hybrid hasn't tested any other charge. The valence-band top is the perfect cell's highest level, moved by r²SCAN's step from its k-point to the true top, and the gap of 3.2 eV is HSE06's by our DFT code.", "As the Fermi level rises through the gap, the defect's charge goes from +2 to +1, then 0. (+2/+1) lies 1.62 eV above the valence-band top and 1.61 eV below the conduction-band bottom. (+1/0) lies 2.64 eV above the valence-band top and 0.60 eV below the conduction-band bottom. No negative state was found to be stable in the gap.", "Counting from the valence-band top, the study from r²SCAN's energies, in the same gap, has (+2/+1) at 1.58 eV; (+1/0) at 2.68 eV.", "At a charge of +2, its 6 nearest Ca (at first 2.92 Å away) move about 0.2 Å outwards. At a charge of +1, with one unpaired electron and 62% of the atoms' spin on six Ca, its 6 nearest Ca (at first 2.92 Å away) move about 0.05 Å outwards. At a charge of 0, its 6 nearest Ca (at first 2.92 Å away) move about 0.1 Å inwards.", "No run was made at a negative charge, since the search stops where PBEsol shows no level of the defect's own for more electrons, so such a state isn't ruled out.", "HSE06 often makes so wide a gap too narrow, by a few tenths of an eV or, in the widest, by over 2 eV, so levels may lie further from one edge or both than is given, and one just inside the true gap may be missed."]}, "run_times": {"this_property": ["Our DFT code, r²SCAN single point (10 atoms, 48 k-points): 5 s on 4 vCPUs (AMD EPYC).", "Our DFT code, HSE06 single point with band energies (10 atoms, 54 k-points, bands at 2 k-points): 95 s on 16 vCPUs (AMD EPYC).", "Our DFT code, r²SCAN single point with band energies (10 atoms, 108 k-points, bands at 4 k-points): 15 s on 4 vCPUs (AMD EPYC).", "Our DFT code, r²SCAN DFPT Γ-point phonons, permittivity and Born charges with their ground state (10 atoms, 48 k-points, further k-points of its own for the field's response): 38 s on 16 vCPUs (AMD EPYC).", "pydefect, finite-size charge corrections, 8 runs: 2 to 3 s each on 4 vCPUs, summing to 21 s.", "Its runs, timed or not, include those on the perfect crystal, and the semilocal search for the defect's structures."]}}